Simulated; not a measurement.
{"fragment": "NH2NH", "formula": "H3N2", "covered_by": "PF3*, 3 in the cell, or 3.0 a nm²", "face": "Rh(111)", "about": "Part of a network of reactions for the thermal atomic layer deposition of Rh on itself. The slab was cut from the crystal at rev-vdW-DF2's lattice (a = 3.811 Å), and is 6.6 Å thick, with its lowest 50% of atoms held. In rev-vdW-DF2's tests of this slab with Cl, CO and an adatom, a finer k-mesh than the energies' moved an energy of adsorption by up to 0.01 eV (0.6%), a wider cell (where the site was the same) by 0.04 eV (2.1%), and more held layers by 0.06 eV (3.0%), where the percentages are of those energies' mean size. The clean slab has no moment in rev-vdW-DF2, but r²SCAN+rVV10 has a magnetic state that is 3 meV an atom lower, which isn't used.", "method": "Plane-wave PAW DFT in our DFT code. rev-vdW-DF2 made the structures and vibrations, from starts that learned potentials proposed, and r²SCAN+rVV10, optB88-vdW and RPBE are single points on those structures. optB88-vdW is close kin to rev-vdW-DF2, so their agreement shows little. RPBE has no dispersion, so it binds large fragments too weakly, to the slab and to each other. A star marks what is adsorbed. Energies are electronic, with no zero-point energy unless they say so. PET-MAD ran with D3 dispersion. The slab is Rh64, with its lowest 32 atoms held, in a cell of 1.01 nm² by 22.5 Å, with a dipole correction. Its k-mesh is 2×2 shifted for structures and 3×3 shifted for energies, which are extrapolated from a Gaussian smearing of 0.2 eV. Each energy had a search for lower electronic states. rev-vdW-DF2's also tested for a magnet, and the other methods have spin only where it found one. In a bond or a structure the slab's atoms are marked (s) and the layer's (l), and z is from the slab's highest atom under the layer alone. Atoms count as bonded within 1.22 times the sum of their covalent radii plus 0.1 Å, and hollows of different stacking aren't told apart. Wavenumbers are with the slab held still, so by the reduced mass the stretch of a bond to one of its atoms is too low, by up to about half where that atom is much the lighter. The layer is held still too, so the stretch of a heavy atom's bond to one of its light atoms can be several times too low. The layer's copies are spectators, and whatever the equation names is added to them. Every structure has that same count, which stay whole on the slab but are arranged anew, and its energy is taken against the layer alone, as its own search arranged it, which needn't be the lowest way. What is added can squeeze the spectators into the rest of a small cell, which can cost more than on a wide face at this coverage. Only a metal atom that is added, bare or in a complex, may bond to spectators, and not if one of its ligands is their like. Any other bond to one counts as another species, and so as another step. Whether such a layer would form, or last at a process's temperature, isn't tested here.", "the_layer_alone_in_rev-vdW-DF2": {"copies_by_their_bonds": {"P to 1 Rh": 3}}, "known_errors": ["Against 9 binding energies of H, O and small molecules on Ru, Rh and Ir, derived from measurements, the mean absolute error was 0.33 eV (29% of the mean size) in rev-vdW-DF2, 0.49 (43%) in r²SCAN+rVV10, 0.33 (29%) in optB88-vdW and 0.29 (25%) in RPBE. In rev-vdW-DF2, all of them were too strong. RPBE's error is mostly that of NH₃ and two alkanes, which it binds too weakly or not at all. In rev-vdW-DF2, 7 differences between them of over 0.2 eV (0.61 on average) were 25% off, and 100% had the right sign. So rev-vdW-DF2 missed our pass mark (0.2 eV and 25%, with differences under 50% off and 85% right in sign). Trends between faces are barely tested. No measured case had a halogen, a precursor or a large ligand, or was on Mo or a compound.", "That check is of clean faces. Among spectators only two values were checked, water's binding among O on Ru and CO's barrier to burning among O on Rh (with 0.44 of a layer, against the measured 0.5), and the mean absolute error was 0.18 eV (20% of the mean size) in rev-vdW-DF2, 0.33 (37%) in r²SCAN+rVV10, 0.18 (21%) in optB88-vdW and 0.27 (30%) in RPBE. These are too few for a pass.", "A lower arrangement may exist. A fragment that is no step's reactant has seldom had such a start.", "Of 161 random states and tops on covered faces, a search twice as long from another seed found one lower by over 0.1 eV for 29 (18%), by 1.12 eV at most, and only a higher one for 25. It found one for 1 of the 2 that had none.", "In 14 random cases with no spin in the narrower cells, VASP's r²SCAN+rVV10 gave the saddles' heights over their two ends within 0.008 eV of this program's on average (1.0% of their mean size), and 0.04 eV at worst."], "search": "The learned potential PET-MAD relaxed 72 starts, and then 32 changes to the lowest. Another learned potential relaxed the lowest again. DFT relaxed 5 of the proposed structures.", "reaction": "2 NH3(g) → NH2NH* + 1.5 H2(g)", "its_energy_eV": {"covered": {"rev-vdW-DF2": 0.31, "r²SCAN+rVV10": 0.29, "optB88-vdW": 0.31, "RPBE": 1.48, "range": "1.19 eV, 199% of their mean size (0.02 eV without RPBE)", "signs": "agree"}, "clean": {"rev-vdW-DF2": 0.45, "r²SCAN+rVV10": 0.42, "optB88-vdW": 0.47, "RPBE": 1.5}}, "rise_from_the_clean_face_eV": {"rev-vdW-DF2": -0.14, "r²SCAN+rVV10": -0.13, "optB88-vdW": -0.16, "RPBE": -0.02, "range": "0.14 eV, 124% of their mean size (0.03 eV without RPBE)", "signs": "too near zero to tell"}, "in_rev-vdW-DF2": {"bonded": "N to 2 Rh; N to 1 Rh", "bonded_on_the_clean_face": "N to 2 Rh; N to 1 Rh", "bonds_to_the_slab_Å": {"N1–Rh(s)": [2.07, 2.08], "N3–Rh(s)": [2.12]}, "own_bonds_Å": {"N1–H2": 1.03, "N1–N3": 1.45, "N3–H4": 1.03, "N3–H5": 1.03}, "bader_charge_e": -0.08, "bader_charges_e": {"N1": -0.63, "H2": 0.4, "N3": -0.65, "H4": 0.4, "H5": 0.41}, "work_function_eV": {"the_layer_alone": 5.61, "with_it": 4.97}, "wavenumbers_cm-1": "206 232 355 389 483 638 683 896 1046 1194 1287 1553 3276 3323 3368", "to_the_nearest_spectators_Å": ["H5–F(l) 2.31", "H2–F(l) 2.36", "H4–F(l) 2.82"], "structure_Å": "N1 0.00 0.00 1.47; H2 -0.55 -0.32 2.28; N3 1.19 0.71 1.86; H4 1.83 0.11 2.40; H5 0.96 1.57 2.39; Rh(s) 0.43 -1.27 -0.10; Rh(s) -0.91 1.01 -0.10; Rh(s) 1.85 1.07 -0.13; F(l) -0.99 2.69 2.92; F(l) -1.49 -2.39 2.93; F(l) 4.45 -0.79 2.90"}, "run_times": ["a search for a fragment's layers with the learned potential PET-MAD (96 atoms): 1,648 s on 16 vCPUs (AMD EPYC).", "anneals by molecular dynamics, and relaxations with a learned potential, and not DFT (76 atoms): 96 s on one shared H100.", "relaxations with a learned potential, and not DFT, 2 runs (76 to 81 atoms): 1 to 2 s each on one shared H100.", "rev-vdW-DF2 relaxation of a slab in our DFT code, 9 runs (76 to 81 atoms): 57 to 433 s each on 16 vCPUs (AMD EPYC, Intel Xeon).", "rev-vdW-DF2 single point on a slab in our DFT code, with a search for lower electronic states, 3 runs (76 to 81 atoms): 48 to 401 s each on 16 vCPUs (AMD EPYC, Intel Xeon).", "a search for a fragment's poses with the learned potential PET-MAD (69 atoms): 74 s on 16 vCPUs (AMD EPYC).", "a search for a fragment's poses among spectators with the learned potential PET-MAD (81 atoms): 314 s on 16 vCPUs (AMD EPYC).", "r²SCAN+rVV10 single point on a slab in our DFT code, with a search for lower electronic states, 2 runs (76 to 81 atoms): 117 to 149 s each on 16 vCPUs (AMD EPYC).", "optB88-vdW single point on a slab in our DFT code, with a search for lower electronic states, 2 runs (76 to 81 atoms): 39 to 43 s each on 16 vCPUs (AMD EPYC).", "RPBE single point on a slab in our DFT code, with a search for lower electronic states, 2 runs (76 to 81 atoms): 44 to 57 s each on 16 vCPUs (AMD EPYC, Intel Xeon).", "rev-vdW-DF2 force constants of an adsorbate by finite differences in our DFT code (81 atoms): 436 s on 16 vCPUs (AMD EPYC)."]}